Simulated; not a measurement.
{"film": "amorphous InGaZnO₄", "defect": "an oxygen vacancy", "method": "Plane-wave PAW DFT in VASP 6.6.1, with the potentials In_d, Ga_d_GW, Zn, O and H, at 450 eV, in a periodic amorphous cell of about 72 metal atoms, made self-consistent at the one k-point (¼, ¼, ¼). Each run begins with a rough one in PBEsol, which in a charged cell gives a BRMIX warning, as it starts from neutral atoms. Every run is a single point at a structure that r²SCAN relaxed in our DFT code, in a cell that a learned potential had quenched. A defect's structure is a minimum from a search about one site. It needn't be the lowest there, nor its charge the stable one. The cell has one defect for about 100 O, and a uniform background cancels any charge. Its O are matched to the perfect film's by the least movement, which also names any vacant site, and a distance from the defect is from the nearest of that site and its H. r²SCAN and LAK are meta-GGAs, and HSE06 is a screened hybrid. A quadrupole coupling, as NMR sees it, is C_Q = eQV_zz/h, where V_zz is the largest principal value in size of the electric field gradient at the nucleus, with the atoms at rest and no spin. η is that tensor's asymmetry, from 0 to 1, and near 1 the sign of C_Q means little. Q is 2.85783 for ²H, −25.58 for ¹⁷O, 772 for ¹¹⁵In, 107 for ⁷¹Ga and 122 for ⁶⁷Zn, in mb (Pyykkö, Mol. Phys. 116, 1328, 2018), the last good to 8%. The cores are frozen, so their polarisation is left out. The atoms described are any H, any hydroxyl's O, the nearest metal to any H on metal and, where electrons are trapped, the nearby metal or pair of metals whose spheres gain most s electrons in r²SCAN. Beside an H, those must also match the metals that hold the electrons in our DFT code. If that leaves no O or no metal, the most changed one is added, which is that within 4 Å whose 1s level the defect moves most, up or down. In, Ga and Zn count as bonded to O within 2.65, 2.35 and 2.5 Å, and to H within 2.45, 2.2 and 2.25, and H to O within 1.3.", "film's_making": "The film is modelled by 8 cubic, periodic and stoichiometric cells of 168 atoms, with no surface and no hydrogen of their own. A learned potential cooled each from a melt, at 10 K/ps from 1,900 to 700 K, at no pressure. r²SCAN relaxed the cells to zero pressure, though a cube keeps a shear stress of about 1 GPa, and aged them: it put a vacancy (neutral, and +2) or a proton at each O, or a hydride beside each metal atom, relaxed, undid that and relaxed again, and kept any form that was over 0.04 eV lower with no O–O or metal–metal bond. A wider search can still find lower ones. A sputtered or ALD film isn't made so, and its structure may differ.", "known_errors": "Against PySCF's r²SCAN with all electrons in 11 small molecules, the gradients at In, Ga and Zn were on average 10 to 12% too small with the usual potentials, and 2 to 4% with semicore ones, which free the next s and p shells. With either they were about 4% too small at O, and 3% too large at H. In four cells of amorphous InGaZnO₄, semicore potentials raised In's by 10%, Ga's by 9% and Zn's by 4%. No value here is corrected for that. In five defects' cells with the usual potentials, a cutoff of 600 eV or four k-points moved an element's in r²SCAN by under 1% on average. No larger cell was tried, and no second code has repeated a film.", "lab_check": "Against seven measured couplings of Zn, Ga and O in crystalline oxides and hydroxides, r²SCAN's median miss was 20%, which misses our bar of 15%, LAK's 20% and HSE06's 18%. r²SCAN's were 20 to 26% too small at three Ga, 43% at the one Zn, and up to 17% too large at three O. With semicore potentials, which we tried afterwards, its median miss was 18%. We found none at In or H, or in a film.", "series": "Quadrupole couplings: oxygen vacancies in amorphous InGaZnO₄", "cell": {"name": "cell 6, site 166", "atoms_with_no_defect": "In24 Ga24 Zn24 O96", "side_Å": 12.75, "film's_density_g/cm³": 5.84}, "charge": "0", "metals_about_the_vacant_site_in_the_perfect_film": "InGaZn2", "atoms_within_4_Å_of_the_defect_or_described_below,_by_their_numbers_in_this_cell,_xyz_in_Å": "the vacant site: 0.00 0.00 0.00; Ga 43: 0.62 1.11 1.25; In 11: 2.18 -0.63 -0.05; O 108: -1.00 0.79 2.08; Zn 57: -2.25 -0.32 1.04; Zn 48: -1.79 0.18 -1.77; O 159: -1.50 -2.05 0.35; O 83: -0.84 1.89 -1.93; O 86: -0.99 -1.30 -2.66; Zn 54: -0.79 -2.81 -1.26; O 165: 1.72 -0.43 -2.66; O 116: 0.36 2.99 1.11; Zn 61: 0.99 1.38 -2.75; O 114: -3.26 0.30 -0.54; O 110: 2.45 -2.16 1.43; In 8: -1.21 3.39 -0.35; O 163: 1.77 1.54 2.77; O 121: 1.10 -3.28 -1.15; Zn 67: -1.19 -0.29 3.74; Ga 26: -1.86 -2.96 1.92; Ga 34: 0.53 -1.42 -3.70", "nuclei": [{"nucleus": "¹⁷O of atom 114", "is": "the most changed O within 4 Å", "neighbours_(and_how_many_O_each_metal_has)": "Ga at 1.92 Å (5 O), Zn at 1.92 Å (3 O), Zn at 1.97 Å (4 O)", "from_the_defect_Å": 3.32, "in_the_perfect_film": "Ga at 1.86 Å (5 O), Zn at 1.93 Å (4 O), Zn at 1.98 Å (5 O)", "moved_from_there_Å": 0.29, "in_the_perfect_film_in_r²SCAN": {"C_Q_MHz": -3.24, "η": 0.86}, "C_Q_MHz": {"r²SCAN": 2.87, "LAK": 2.74, "HSE06": 2.94}, "η": {"r²SCAN": 0.76, "LAK": 0.73, "HSE06": 0.8}}, {"nucleus": "¹¹⁵In of atom 11", "is": "a metal with a share of the trapped electrons", "neighbours": "O at 2.06, 2.14 and 2.25 Å; nearest metal Ga at 2.68 Å", "from_the_defect_Å": 2.27, "in_the_perfect_film": "O at 2.10, 2.13, 2.18, 2.21, 2.23 and 2.27 Å; nearest metal Zn at 3.03 Å", "moved_from_there_Å": 0.66, "s_electrons_gained_in_r²SCAN": 0.13, "in_the_perfect_film_in_r²SCAN": {"C_Q_MHz": -159, "η": 0.36}, "C_Q_MHz": {"r²SCAN": -420, "LAK": -429, "HSE06": -446}, "η": {"r²SCAN": 0.46, "LAK": 0.44, "HSE06": 0.45}}, {"nucleus": "⁷¹Ga of atom 43", "is": "a metal with a share of the trapped electrons", "neighbours": "O at 1.85, 1.90 and 1.95 Å; nearest metal In at 2.68 Å", "from_the_defect_Å": 1.79, "in_the_perfect_film": "O at 1.88, 1.89, 1.95, 1.97 and 2.00 Å; nearest metal Zn at 3.01 Å", "moved_from_there_Å": 0.15, "s_electrons_gained_in_r²SCAN": 0.13, "in_the_perfect_film_in_r²SCAN": {"C_Q_MHz": 16.6, "η": 0.62}, "C_Q_MHz": {"r²SCAN": -22.7, "LAK": -24.2, "HSE06": -23.5}, "η": {"r²SCAN": 0.9, "LAK": 0.85, "HSE06": 0.9}}], "other_atoms_within_4_Å": {"columns": "the atom (and its neighbours), its distance from the defect in Å, C_Q in MHz in the perfect film in r²SCAN, the same here in r²SCAN, LAK and HSE06, and η here in r²SCAN", "rows": ["O 108 (Ga2Zn2) 2.44 -1.87 3.05 2.93 3.13 0.58", "Zn 57 (4 O, was 5 O) 2.50 15.4 26.4 26.9 26.7 0.46", "Zn 48 (3 O, was 4 O) 2.53 19.5 49.7 50.7 50.0 0.28", "O 159 (GaZn2) 2.56 3.85 4.54 4.17 4.76 0.14", "O 83 (In2Zn2) 2.83 -1.83 -1.07 -0.93 -1.20 0.43", "O 86 (GaZn2, was Ga2Zn2) 3.12 -2.93 -3.96 -3.80 -4.10 0.88", "Zn 54 (4 O) 3.18 20.3 15.4 15.7 15.8 0.51", "O 165 (Ga2Zn, was InGa2Zn) 3.20 2.77 3.84 3.64 3.99 0.25", "O 116 (In2GaZn) 3.20 3.39 3.41 3.28 3.56 0.41", "Zn 61 (4 O) 3.23 -14.9 -16.5 -16.8 -17.0 0.05", "O 110 (InGaZn2) 3.56 -2.56 -2.22 -2.09 -2.35 0.76", "In 8 (5 O, was 4 O) 3.61 -284 -270 -266 -286 0.86", "O 163 (InGa2Zn) 3.63 -1.99 -1.21 -1.13 -1.29 0.17", "O 121 (Zn3, was InZn3) 3.65 2.99 4.10 3.84 4.23 0.44", "Zn 67 (5 O) 3.93 -19.7 -15.3 -15.6 -15.7 0.99", "Ga 26 (4 O) 3.99 9.0 8.0 7.9 8.3 0.79", "Ga 34 (4 O) 3.99 16.5 18.6 18.6 19.2 0.32"]}, "run_times": ["r²SCAN ground state, with core levels and field gradients, in VASP, 2 runs (167 to 168 atoms): 464 to 497 s each on 16 vCPUs (AMD EPYC, Intel Xeon).", "LAK ground state, with core levels and field gradients, in VASP (167 atoms): 895 s on 16 vCPUs (Intel Xeon).", "HSE06 ground state, with core levels and field gradients, in VASP (167 atoms): 2,487 s on 16 vCPUs (AMD EPYC)."]}